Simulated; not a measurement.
{"formula": "Ti(CO3)2", "space_group": "P2_1/c", "property": "lattice thermal conductivity", "of": {"temperature_K": 600}, "method": {"name": "the phonons' Boltzmann equation with three-phonon, four-phonon and isotope scattering, and wave-like tunnelling between branches, on forces from r²SCAN", "program": "The DFT code, phono3py 4.13 and FourPhonon 1.3, with our own scripts for the force constants", "known_error": "In our tests near 300 K, some in PBEsol, crystals that were too anharmonic for this method or had imaginary modes came out at 0.3 to 4 times the measured value."}, "notes": ["The crystal is taken as perfectly ordered, and any mixing of its elements on one kind of site, as in a solid solution, would usually lower the conductivity, and greatly if their masses differ widely.", "An element's sites are numbered in the order in which the structure lists them.", "Wavevectors q are in the reciprocal axes of the conventional cell.", "The remaining notes are on the crystal's structure and ground state.", "The gap in r²SCAN is typically 20 to 30% too narrow, by our tests."], "caution": "Some of these results are doubtful; see the notes after them.", "structure": {"cell": {"a": 4.716, "b": 8.043, "c": 6.383, "beta": 120.23}, "sites": [["Ti", "2a", 0, 0, 0], ["C", "4e", 0.3687, 0.1926, 0.7989], ["O", "4e", 0.2077, 0.0734, 0.8235], ["O", "4e", 0.2385, 0.1622, 0.2451], ["O", "4e", 0.3503, 0.6704, 0.6759]], "relaxed_in": "r²SCAN", "starting_structure": "a calculated one from the Open Quantum Materials Database"}, "values": {"conductivity_W_per_m_K": null}, "ground_state": {"method": "r²SCAN", "program": "dft", "energy_above_hull_meV_per_atom": 47, "magnetic_order": "none"}, "notes_on_the_results": {"notes": ["The conductivity isn't settled, since the calculation gives its phonons a mean width of 19.3% of their frequencies, counting none as over 100%, which is too wide for the method, whose limit is 8%. That width may be the method's error, since the crystal has stiff bonds, with phonons up to 1646 cm⁻¹, and where such bonds swing, as in a molecular ion, this method can overstate four-phonon scattering. Without four-phonon scattering, whose calculated rates are unsure once they are so high, the mean width would be 6.2%. The fitted force constants give no imaginary phonon.", "The solution itself came to 1.58 W/(m K), as a mean over directions. That and the figures below may be far off, and count as no values. In our tests, crystals that were too anharmonic mostly came out at 0.4 to 0.9 times their measured conductivities, but CuI at 4 times. The force constants were fitted to the forces in 78 randomly displaced supercells, with Born charges found by perturbation theory with r²SCAN.", "By direction, the solution came to 1.84 W/(m K) along a, 2.09 along b and 0.92 along c, and its principal values are 0.78, 1.87 and 2.09. The lowest lies 9° from the normal to a and b.", "The heat capacity is 2.88 MJ/(m³ K). In displacements as large as classical thermal motion's, the cubic forces are 19% of the harmonic ones. The strongest bonds set that figure, which says little of a loosely held atom. Over all the modes, most of which carry little heat, the phonons' widths are on average 19.3% of their frequencies, and would be 6.2% without four-phonon scattering. Four-phonon collisions make 48% of the scattering of those that carry the heat.", "Half of the heat is carried by phonons below 143 cm⁻¹, and nine tenths below 488, in a spectrum that reaches 1646 and whose widest gap runs from 820 to 1169. Half is carried by free paths of over 0.60 nm, in modes that hold 4.8% of the heat capacity. Half is carried by phonons that are faster than 3.2 km/s, and half by those that live longer than 0.20 ps. These medians follow whichever modes still carry the heat, so more scattering can raise them. Those figures are of the mean over directions. In the worst one, half of the heat is carried by modes that hold 5.9% of the heat capacity, and the carriers' velocities have a median component that way of 1.2 km/s, and their lifetimes a median of 0.15 ps. In the best, those are 2.0%, 3.1 km/s and 0.22 ps.", "By frequency, in steps of 200 cm⁻¹ from zero, the shares of the heat are 61, 17, 13, 3, 1, 0 and 1%, with 4% above 1400. By branch, counted from the lowest at each wavevector, the first 6 carry 4, 2, 20, 6, 8 and 6%, and the other 48 together 54%.", "These are the 8 modes with the largest shares of the heat on this mesh of 385 wavevectors, each with its number of equivalent wavevectors, its frequency, speed and lifetime, and their joint share: branch 3 at q = (0, 1/5, 0), ×2, 43 cm⁻¹, 4.8 km/s, 4.9 ps, 5.1%; branch 3 at q = (0, 1/5, 1/7), ×4, 44 cm⁻¹, 4.2 km/s, 2.6 ps, 3.1%; branch 3 at q = (1/11, 1/5, 0), ×4, 52 cm⁻¹, 4.2 km/s, 2.0 ps, 2.5%; branch 3 at q = (1/11, 1/5, −1/7), ×4, 51 cm⁻¹, 3.8 km/s, 1.8 ps, 1.9%; branch 3 at q = (1/11, 0, 0), ×2, 36 cm⁻¹, 4.3 km/s, 2.2 ps, 1.5%; branch 5 at q = (1/11, 1/5, −1/7), ×4, 81 cm⁻¹, 6.6 km/s, 0.33 ps, 1.0%; branch 4 at q = (1/11, 0, 0), ×2, 62 cm⁻¹, 7.7 km/s, 0.42 ps, 0.9%; branch 5 at q = (2/11, 0, −1/7), ×2, 98 cm⁻¹, 6.9 km/s, 0.48 ps, 0.7%. The modes nearest Γ also stand for the longer waves that the mesh misses, so their shares, and those of the lowest frequencies, depend on the mesh. The four-phonon rates are sampled at random, so the lifetime and share of a mode that is scattered mostly that way can be far off.", "It would be 52% higher without four-phonon scattering, the same with one isotope of each element, and the same by relaxation times, which treat every collision as resisting the flow. Tunnelling between modes gives 70% of it, or 1.1 W/(m K), which is left out of the shares of the heat above. Our own correction for the longest sound waves, which phono3py's mesh samples poorly, gives 2% of the conductivity. In grains of 100 nm, whose walls scatter every phonon, it is 1.56 W/(m K), or 99% as much. Of the heat in those grains, tunnelling aside, half is carried below 146 cm⁻¹ and nine tenths below 489, and the lowest three branches carry 23%. With the bulk crystal's tunnelling, the conductivity within such a grain is 1.83 W/(m K) along a, 2.05 along b and 0.92 along c. Tunnelling isn't calculated again for the mean values without four-phonon scattering, with one isotope of each element and in grains, but is held at 1.1 W/(m K).", "By the fitted force constants, the lowest optical mode at Γ is 33 cm⁻¹, with 81% of its kinetic energy on O (33% on O2 and 30% on O3) and 19% on C; and the lowest mode of the waves that double the cell, at q = (0, 1/2, 0), is 45 cm⁻¹, moving the atoms mostly along c, with 64% of its kinetic energy on O (25% on O1 and 23% on O2) and 31% on Ti. Under 40 cm⁻¹ the fit can be off by tens of cm⁻¹, and can hide a weak instability.", "At 600 K its phonons are strongly damped. Heat then also shifts their frequencies, which is left out, and can change the value by a third or more. The widths and the four-phonon share may be too high, and the conductivity too low, since the crystal has stiff bonds, with phonons up to 1646 cm⁻¹, and where such bonds swing, as in a molecular ion, this method can overstate four-phonon scattering.", "A separate calculation of its harmonic spectrum, by frozen waves, found no imaginary mode at its own wavevectors."]}, "run_times": {"this_property": ["Drawing of randomly displaced supercells: 2 s on 4 vCPUs (AMD EPYC).", "r²SCAN single point, 34 runs: from 9 s to 68 s (both of those: 72 atoms, 4 k-points) on 4 vCPUs, summing to 12 min.", "r²SCAN single point, 48 runs: from 6 s (90 atoms, 4 k-points) to 28 s (90 atoms, 2×2×2 k-mesh) on 16 vCPUs, summing to 9.5 min.", "r²SCAN DFPT permittivity and Born charges with their ground state (18 atoms, 90 k-points, further k-points of its own for the field's response): 9 s on 16 vCPUs (AMD EPYC).", "phono3py and FourPhonon, phonon Boltzmann transport with three-phonon scattering and randomly sampled four-phonon processes, after a fit of force constants to given forces (18 atoms, 385 three-phonon q-points): 4.8 min on 16 vCPUs (AMD EPYC).", "Together these used 4.6 vCPU-hours."]}}